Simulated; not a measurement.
{"formula": "Zr4Sb3", "space_group": "I-43d", "property": "relaxed structure and formation energy", "method": {"name": "r²SCAN", "program": "dft", "known_error": "On compounds other than oxides and halides in our tests, it missed measured formation enthalpies by 0.06 eV per atom and volumes by 1.6% on average. Its competing phases and elements may have used any of our builds. Put on one zero, their energies agreed within 0.13 meV per atom in nine of ten, but about one magnetic run in fifty ended in another state."}, "notes": ["A learned potential took the relaxation's first steps, and DFT finished it. No distortion of lower symmetry was looked for, except any that an order of spins or orbitals brings, so the crystal may be unstable against one.", "The values with spin–orbit coupling rest on a further run, with no atom moved. All the others leave it out.", "The hull is built from a list of measured and predicted phases of these elements, in the same method. Most of those were relaxed by a learned potential and then loosely by DFT, which in a few left the potential's cell as it was.", "In our tests the cohesive energies of 22 transition metals missed by 0.4 eV per atom on average, and a compound carries its elements' errors in proportion.", "The states at the Fermi level are averaged over about 0.1 eV.", "The formation energy is relative to ω-Zr (lower in r²SCAN than its usual form) and rhombohedral Sb.", "Our list of phases has no other structure of this formula, so none was compared."], "values": {"formation_energy_eV_per_atom": -0.787, "energy_above_hull_meV_per_atom": 41, "cohesive_energy_eV_per_atom": 5.13, "band_gap_eV": 0.0, "states_at_fermi_level_per_eV_per_atom": 0.72, "unenhanced_sommerfeld_coefficient_mJ_per_K2_per_mol_of_atoms": 1.7, "density_g_per_cm3": 7.52, "volume_Å3_per_atom": 23.04, "magnetic_order": "none", "formation_energy_with_spin_orbit_eV_per_atom": -0.788, "band_gap_with_spin_orbit_eV": 0.0, "states_at_fermi_level_with_spin_orbit_per_eV_per_atom": 0.74, "dimensions_of_bonding": 3, "is_polar": false, "nearest_neighbours_Å": {"Zr–Sb": 2.94}, "neighbours": {"Zr": "6 Sb (3 at 2.94 and 3 at 3.04 Å) and 5 Zr (3 at 3.27 and 2 at 3.74 Å)", "Sb": "8 Zr (4 at 2.94 and 4 at 3.04 Å)"}, "lowest_mixture_of_other_formulas": [{"formula": "Zr10Sb7", "space_group": "P-31m", "share_of_atoms": 0.809, "formation_energy_eV_per_atom": -0.831, "structure_is_from": "our own calculations"}, {"formula": "ZrSb", "space_group": "Cmcm", "share_of_atoms": 0.191, "formation_energy_eV_per_atom": -0.814, "structure_is_from": "the Materials Project"}], "energy_above_that_mixture_meV_per_atom": 41}, "structure": {"cell": {"a": 8.64}, "sites": [["Zr", "16c", 0.0777, 0.0777, 0.0777], ["Sb", "12a", 0.375, 0, 0.25]], "relaxed_in": "r²SCAN", "before_relaxation": {"source": "a calculated one, made by putting other elements into a structure from the Materials Project or the Crystallography Open Database and relaxing it with the learned potential PET-OMat", "space_group": "I-43d", "cell": {"a": 8.658}, "sites": [["Zr", "16c", 0.0781, 0.0781, 0.0781], ["Sb", "12a", 0.375, 0, 0.25]]}}, "notes_on_the_results": {"notes": ["The relaxed crystal is itself among the listed phases, one from Alexandria.", "No lower state came from starting with parallel or opposed spins. The first, coarse run had moments, which died in the relaxation."]}, "run_times": {"relaxation_and_ground_state": ["The learned potential PET-MAD, first guess at the structure, which DFT may not use (14 atoms): 14 s on 4 vCPUs (AMD EPYC).", "r²SCAN single point, 13 runs: from 11 s (14 atoms, 5×5×5 k-mesh, light settings) to 89 s (28 atoms, 54 k-points, spin-polarised, light settings) on 4 vCPUs, summing to 8.1 min.", "r²SCAN single point, 4 runs (spin-polarised, light settings): from 7 s to 20 s (both of those: 14 atoms, 5×5×5 k-mesh) on 16 vCPUs, summing to 56 s.", "r²SCAN relaxation, 2 runs (14 atoms, 5×5×5 k-mesh, spin-polarised, 4 steps): 8 to 18 s each on 16 vCPUs.", "r²SCAN single point with band energies (14 atoms, 6×6×6 k-mesh, bands at 47 k-points): 7 s on 16 vCPUs (AMD EPYC).", "r²SCAN single point with band energies (14 atoms, 6×6×6 k-mesh, bands at 47 k-points): 74 s on 4 vCPUs (Intel Xeon Platinum 8259CL).", "r²SCAN single point with density of states (14 atoms, 4×4×4 k-mesh, 8×8×8 k-mesh for the density of states): 31 s on 4 vCPUs (Intel Xeon Platinum 8488C).", "r²SCAN+SOC single point with density of states (14 atoms, 4×4×4 k-mesh, 8×8×8 k-mesh for the density of states): 4 s on one H100 GPU.", "Together these used 64 vCPU-minutes and 4 s of an H100."]}}